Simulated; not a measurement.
{"formula": "RbHfF5", "space_group": "Cmce", "property": "point defect", "of": {"defect": "S on F's site", "site": ["F", "16g", 0.1443, 0.2142, 0.2895]}, "method": {"name": "r²SCAN supercell at one k-point, searched from several starting structures in PBEsol, corrected for its size, and set against HSE06's band edges", "program": "VASP 6.6.1, with our DFT code for the band edges and the permittivity, and pydefect 0.10.1 for the correction", "known_error": "Twenty-four acceptors' levels were 0.26 eV from measured ones on average, and mostly too deep; formation energies were 0.5 eV off for Schottky and Frenkel pairs, nearly all in halides, and a like calculation of neutral oxygen vacancies was 0.8 eV off."}, "notes": ["The band edges are HSE06's, by our DFT code, 9.1 eV apart. Aligned by the mean electrostatic potential, HSE06's valence-band top lies 1.06 eV below r²SCAN's, and its conduction-band bottom 0.60 eV above r²SCAN's, whose gap is 7.46 eV with the supercell's settings. These values leave out spin–orbit coupling, which narrows the ground state's gap by 0.03 eV. Unless it is said below, a deep level stays put while those edges move, so its depth changes by that edge's shift.", "Only the nearest neighbours are listed, so longer bonds may be left out.", "The remaining notes are on the crystal's structure and ground state.", "The gap of a halide in r²SCAN is typically 25 to 35% too narrow, by our tests."], "caution": "Some of these results are doubtful; see the notes after them.", "values": {"stable_charges": null, "transition_levels": null, "formation_energy_with_fermi_level_at_valence_band_top_eV": null, "formation_energy_with_fermi_level_in_mid_gap_eV": null}, "structure": {"cell": {"a": 13.326, "b": 7.921, "c": 7.917}, "sites": [["Rb", "8d", 0.2033, 0, 0], ["Hf", "8f", 0, 0.1621, 0.3385], ["F", "8d", 0.4121, 0, 0], ["F", "8f", 0, 0.063, 0.7907], ["F", "8f", 0, 0.2096, 0.0643], ["F", "16g", 0.1443, 0.2142, 0.2895]], "relaxed_in": "r²SCAN", "starting_structure": "a measured one from the Crystallography Open Database"}, "ground_state": {"method": "r²SCAN", "program": "our DFT code", "energy_above_hull_meV_per_atom": 0, "magnetic_order": "none"}, "notes_on_the_results": {"notes": ["Charges from +3 to −1 were calculated, in a supercell of 84 atoms whose images lie 11.1 Å apart. There, at one mean-value k-point, away from Γ, VASP relaxed 21 defect structures with PBEsol, and then, with r²SCAN, the best at each charge that the defect held. A relaxation stops, often at its first step in the second functional, once it is predicted to gain under 4 meV more in the first or 8 meV in the second, and that gain is counted. One that runs out of steps may have up to 50 meV left. The size correction (after Kumagai and Oba) uses a static permittivity of 6.3 to 9.2 by axis. Of three sites it is on the one that is lowest at a charge of −1, by 0.24 and 0.70 eV in PBEsol. Its other charges were started only there, and on another site its levels may differ. Of the five sites that F has, only three were calculated.", "The defect's levels aren't settled, since at a charge of +2 a run didn't finish or didn't settle.", "The study goes on without counting those runs of the defect, so none of the numbers below is settled. As the Fermi level rises through the gap, the defect's charge goes from +3 to +1, then 0, then −1. (+3/+1) lies 3.28 eV above the valence-band top and 5.83 eV below the conduction-band bottom. It takes more than one electron at once, but there the charge +2 lies 0.07 eV higher, so near that a negative U isn't shown. (+1/0) lies 3.58 eV above the valence-band top and 5.54 eV below the conduction-band bottom. (0/−1) lies 5.36 eV above the valence-band top and 3.75 eV below the conduction-band bottom. A missing state could only deepen the acceptor level.", "At a charge of −1, it has 1 Hf at 2.35 Å, 1 F at 2.86 Å and 4 Rb at 3.12 to 3.30 Å, where F had 1 Hf at 2.00 Å, 1 F at 2.89 Å and 3 Rb at 2.92 to 3.13 Å, and lies 0.4 Å off the site. At a charge of 0, with one unpaired electron and 85% of the atoms' spin on one S, it has 1 Hf at 2.53 Å, 5 F at 2.80 to 2.93 Å and 4 Rb at 3.17 to 3.38 Å, where F had 1 Hf at 2.00 Å, 4 F at 2.49 to 2.89 Å and 3 Rb at 2.92 to 3.13 Å, and lies 0.5 Å off the site. At a charge of +1, it has 1 F at 1.83 Å, where F had 1 Hf at 2.00 Å (of which 1 Hf is now 2.84 Å away), and lies 1.0 Å off the site. At a charge of +3, it has 2 F at 1.60 Å, where F had 1 Hf at 2.00 Å (of which 1 Hf is now 2.68 Å away), and lies 1.2 Å off the site, and 3 F atoms have moved 1.8 to 2.1 Å off their sites.", "Formation energy, not settled: 1.96 eV with the Fermi level in mid-gap (−8.18 eV at the valence-band top and −1.79 eV at the conduction-band bottom), under the conditions of growth that favour the defect most, with chemical potentials, counted from the elements at 0 K, of 0.00 eV for S and −3.76 eV for F, in equilibrium with elemental S and solid RbHfS₂F (structure by analogy). Where the energy is below zero, the defect would form until it had moved the Fermi level.", "At a charge of −1 the defect can capture a hole from the valence-band top, which frees 5.36 eV. Its luminescence isn't settled, since its levels aren't, so these numbers are only for information. The atoms then move, by 3.3 amu^½ Å in mass-weighted distance, and give 1.26 eV to phonons, so the emission peaks at 4.10 eV. Of that relaxation, 0.58 eV is the correction for the cell's size, mostly for the ions' polarisation beyond it. The motion and its forces are only those within the cell. By the forces that set off that motion, the phonons' mean energy is 45 meV, and so the Huang–Rhys factor is 28. That makes the band 0.56 eV wide at half its height in the cold, and 0.67 eV at 300 K. The two states' parabolas cross 3.3 eV up, which is the classical barrier to capture without light. Any error in HSE06's gap passes into these energies.", "At a charge of +2 at least one starting structure didn't settle, or rearranged the whole cell, and is left out.", "The remaining notes are on the crystal's structure and ground state.", "The crystal's relaxation began in space group P2_1/c with 28 atoms in the primitive cell, and ended within 0.03 Å of the higher symmetry of space group Cmce."]}, "run_times": {"this_property": ["Our DFT code, r²SCAN single point (28 atoms, 3×3×3 k-mesh): 22 s on 4 vCPUs (Intel Xeon).", "Our DFT code, r²SCAN single point (28 atoms, 90 k-points): 8 s on 16 vCPUs (AMD EPYC).", "Our DFT code, HSE06 single point with band energies (28 atoms, 20 k-points, bands at 3 k-points): 3.7 min on 16 vCPUs (AMD EPYC).", "Our DFT code, r²SCAN single point with band energies (28 atoms, 48 k-points, bands at 4 k-points): 14 s on 16 vCPUs (Intel Xeon).", "Our DFT code, r²SCAN DFPT Γ-point phonons, permittivity and Born charges with their ground state (28 atoms, 3×3×3 k-mesh, further k-points of its own for the field's response): 77 s on 16 vCPUs (AMD EPYC).", "pydefect, finite-size charge corrections, 23 runs: 2 to 5 s each on 4 vCPUs, summing to 70 s.", "Its runs, timed or not, include those on the perfect crystal, and any on an element, but not those behind its hull of competing phases."]}}